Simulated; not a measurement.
{"step": "MoCl4* → MoCl3* + Cl*", "covered_by": "Cl*, 8 in the cell, or 7.2 a nm²", "face": "Mo(321)", "about": "Part of a network of reactions for the thermal atomic layer deposition of Mo on itself. The slab was cut from the crystal at rev-vdW-DF2's lattice (a = 3.149 Å), and is 8.2 Å thick, with its lowest 45% of atoms held. It has narrow (110) terraces, between close-packed steps. In rev-vdW-DF2's tests of this slab with Cl, CO and an adatom, a finer k-mesh than the energies' moved an energy of adsorption by up to 0.02 eV (0.9%), a wider cell (where the site was the same) by 0.010 eV (0.5%), and more held layers by 0.007 eV (0.4%), where the percentages are of those energies' mean size.", "method": "Plane-wave PAW DFT in our DFT code. rev-vdW-DF2 made the structures and vibrations, from starts that learned potentials proposed, and r²SCAN+rVV10, optB88-vdW and RPBE are single points on those structures. optB88-vdW is close kin to rev-vdW-DF2, so their agreement shows little. RPBE has no dispersion, so it binds large fragments too weakly, to the slab and to each other. A star marks what is adsorbed. Energies are electronic, with no zero-point energy unless they say so. PET-MAD ran with D3 dispersion. The slab is Mo66, with its lowest 30 atoms held, in a cell of 1.11 nm² by 25 Å, with a dipole correction. Its k-mesh is 2×2 shifted for structures and 3×3 for energies, which are extrapolated from a Gaussian smearing of 0.2 eV. Each energy had a search for lower electronic states. rev-vdW-DF2's also tested for a magnet, and the other methods have spin only where it found one. In a bond or a structure the slab's atoms are marked (s) and the layer's (l), and z is from the slab's highest atom under the layer alone. Atoms count as bonded within 1.22 times the sum of their covalent radii plus 0.1 Å, and hollows of different stacking aren't told apart. Wavenumbers are with the slab held still, so by the reduced mass the stretch of a bond to one of its atoms is too low, by up to about half where that atom is much the lighter. The layer is held still too, so the stretch of a heavy atom's bond to one of its light atoms can be several times too low. The layer's copies are spectators, and whatever the equation names is added to them. Every structure has that same count, which stay whole on the slab but are arranged anew, and its energy is taken against the layer alone, as its own search arranged it, which needn't be the lowest way. What is added can squeeze the spectators into the rest of a small cell, which can cost more than on a wide face at this coverage. Only a metal atom that is added, bare or in a complex, may bond to spectators, and not if one of its ligands is their like. Any other bond to one counts as another species, and so as another step. Whether such a layer would form, or last at a process's temperature, isn't tested here. Each reactant and product is at its lowest found, in a cell of its own with the whole layer. But MoCl4* was sought by landing the free molecule, so a lower form may lie behind a barrier. A path may pass through such a form, and the values still count from the given one.", "the_layer_alone_in_rev-vdW-DF2": {"copies_by_their_bonds": {"Cl to 2 Mo": 5, "Cl to 3 Mo": 3}}, "search": "The learned potential PET-MAD began 18 scans and 40 guesses with the bonds half made, tried tops in 80 further arrangements of the spectators, and refined the lowest. DFT tried 3 of its lowest paths, and a lower one may exist. Moves between sites, of the spectators too, are taken to be faster than the step.", "known_errors": ["Against 15 barriers of small molecules on Ru, Rh, Ir and NiAl, derived from measurements (three are those of functionals that match molecular beams, one of them RPBE), the mean absolute error was 0.41 eV (46% of the mean size) in rev-vdW-DF2, 0.50 (55%) in r²SCAN+rVV10, 0.35 (39%) in optB88-vdW and 0.16 (18%) in RPBE. On average rev-vdW-DF2 put the 7 from the gas 0.56 eV (77%) too low, the 5 splittings on the surface 0.29 eV (31%) too low and the 3 recombinations 0.28 eV (22%) too high. In rev-vdW-DF2, 29 differences between them of over 0.2 eV (0.87 on average) were 58% off, and 86% had the right sign. So rev-vdW-DF2 missed our pass mark (0.2 eV and 25%, with differences under 50% off and 85% right in sign). RPBE met it. Trends between faces are barely tested. No measured case had a halogen, a precursor or a large ligand, or was on Mo or a silicide.", "In all 26 whole reactions that were checked against tabulated enthalpies (of metal halides, carbonyls and RuO₄), all four methods put the way from the gaseous precursor to the film too far uphill, by a mean 1.6 to 1.9 eV a molecule (47% to 57% of the mean size). Their spread doesn't show this error, and how it's shared among the steps is unknown.", "That check is of clean faces. Among spectators only two values were checked, water's binding among O on Ru and CO's barrier to burning among O on Rh (with 0.44 of a layer, against the measured 0.5), and the mean absolute error was 0.18 eV (20% of the mean size) in rev-vdW-DF2, 0.33 (37%) in r²SCAN+rVV10, 0.18 (21%) in optB88-vdW and 0.27 (30%) in RPBE. These are too few for a pass.", "A lower arrangement may exist. A fragment that is no step's reactant has seldom had such a start.", "Of 161 random states and tops on covered faces, a search twice as long from another seed found one lower by over 0.1 eV for 29 (18%), by 1.12 eV at most, and only a higher one for 25. It found one for 1 of the 2 that had none.", "In 14 random cases with no spin in the narrower cells, VASP's r²SCAN+rVV10 gave the saddles' heights over their two ends within 0.008 eV of this program's on average (1.0% of their mean size), and 0.04 eV at worst."], "outcome": "The top is a saddle that was converged on DFT's forces, with a negative curvature along its mode. DFT relaxations from its two sides gave the structures before and after it. Those could stop at 0.05 eV/Å, so either may be a shelf and no true minimum. The saddle's mode hardly changes the reacting Mo–Cl distance, so it's mainly another motion, such as a turn, a slide or an approach to the slab.", "top_above_the_reactants_eV": {"covered": {"rev-vdW-DF2": 0.01, "r²SCAN+rVV10": 0.02, "optB88-vdW": 0.0, "RPBE": -0.01, "range": "0.03 eV, of values near zero (0.02 eV without RPBE)"}, "clean": {"rev-vdW-DF2": 0.06, "r²SCAN+rVV10": 0.05, "optB88-vdW": 0.07, "RPBE": 0.13}}, "top_above_the_free_molecule_eV": {"covered": {"rev-vdW-DF2": -3.3, "r²SCAN+rVV10": -3.42, "optB88-vdW": -2.9, "RPBE": 0.2, "range": "3.62 eV, 147% of their mean size (0.52 eV without RPBE)", "signs": "differ, but only by RPBE's"}, "clean": {"rev-vdW-DF2": -5.91, "r²SCAN+rVV10": -6.16, "optB88-vdW": -5.82, "RPBE": -3.73}}, "rise_of_the_top_from_the_clean_face_eV": {"rev-vdW-DF2": 2.6, "r²SCAN+rVV10": 2.73, "optB88-vdW": 2.93, "RPBE": 3.92, "range": "1.32 eV, 43% of their mean size (0.33 eV without RPBE)", "signs": "agree"}, "entrance": "PET-MAD pressed the molecule through the layer onto the slab and lifted it off in several ways, and DFT relaxed only the highest point of the lowest one or two, with the height of its centre held and springs that keep its bonds from stretching far, which can raise it. A point whose layer then moved by over 0.8 Å is passed over, so the easiest way in may be lower. It lay 3.8 Å from the slab, and at 0.86 eV against the free molecule in rev-vdW-DF2. It was still 1.6 Å above the layer there, so that energy probably comes from bending the molecule or rearranging the layer, which weren't told apart. It may be a real cost of getting ready to bind, or may be the search's.", "rates": {"about": "By transition-state theory, at kT/h over the highest in free energy of the top and the two sides, with no tunnelling, diffusion or count of equivalent paths. Where two fragments meet, a constant is per site, and is to be multiplied by both coverages. The adsorbate's atoms vibrate harmonically on a rigid slab, with imaginary modes and those under 50 cm⁻¹ raised to that, which understates the entropy of what is loosely bound. They leave out the layer's own vibrations and the entropy of its arrangements. The products apart have no energy here, so no rise to them is counted.", "°C": [200, 300, 400], "forward": {"rev-vdW-DF2_zero_point_change_to_the_top_eV": 0.0, "rev-vdW-DF2_prefactor_over_the_top_at_300_°C_per_s": "1.8e+12", "log10_rate_constant_per_s": {"rev-vdW-DF2": [12.2, 12.2, 12.2], "r²SCAN+rVV10": [12.0, 12.1, 12.1], "optB88-vdW": [12.3, 12.3, 12.3], "RPBE": [12.4, 12.4, 12.4], "range": [0.4, 0.3, 0.3], "range_without_RPBE": [0.3, 0.2, 0.2]}}, "from_the_gas": {"about": "Of an ideal gas that is trapped at every collision, and then either leaves or takes this step, on 15 sites a nm². It assumes a free way to where the path begins, which may be a ready hole in the layer, so the real chance may be orders of magnitude lower.", "collisions_per_site_and_s_at_10_Pa": [5200.0, 4800.0, 4400.0], "log10_chance_per_collision_if_the_way_in_is_free": {"rev-vdW-DF2": [0.0, 0.0, 0.0], "r²SCAN+rVV10": [0.0, 0.0, 0.0], "optB88-vdW": [0.0, 0.0, 0.0], "RPBE": [-9.8, -9.2, -8.8], "range": [9.8, 9.2, 8.8], "range_without_RPBE": [0.0, 0.0, 0.0]}}}, "in_rev-vdW-DF2": {"apart": {"MoCl4*": "Mo to 6 Mo; Cl to 3 Mo (×2); Cl to 1 Mo; Cl to 2 Mo", "Cl*": "Cl to 2 Mo"}, "along_the_path": {"before": {"eV_against_the_top_on_the_structures_mesh": -0.01, "parting_Mo1–Cl3_Å": 2.69, "bonded": "Mo to 6 Mo; Cl to 3 Mo (×2); Cl to 1 Mo; Cl to 2 Mo"}, "top": {"eV_against_the_top_on_the_structures_mesh": 0.0, "parting_Mo1–Cl3_Å": 2.65, "bonded": "Mo to 6 Mo; Cl to 3 Mo (×2); Cl to 1 Mo; Cl to 2 Mo"}, "after": {"eV_against_the_top_on_the_structures_mesh": -0.2, "parting_Mo1–Cl3_Å": 3.31, "bonded": "Mo to 6 Mo; Cl to 1 Mo (×2); Cl to 3 Mo; Cl to 2 Mo"}}, "at_the_top": {"bonds_to_the_slab_Å": {"Mo1–Mo(s)": [2.48, 2.72, 2.75, 2.78, 2.85, 3.35], "Cl2–Mo(s)": [2.61, 2.72, 2.77], "Cl3–Mo(s)": [2.56, 2.7, 2.82], "Cl4–Mo(s)": [2.49], "Cl5–Mo(s)": [2.57, 2.6]}, "own_bonds_Å": {"Mo1–Cl2": 2.67, "Mo1–Cl3": 2.65, "Mo1–Cl4": 2.41, "Mo1–Cl5": 2.54}, "bader_charge_e": -1.51, "bader_charges_e": {"Mo1": 0.66, "Cl2": -0.56, "Cl3": -0.56, "Cl4": -0.53, "Cl5": -0.52}, "work_function_eV": {"the_layer_alone": 5.08, "with_it": 4.94}, "wavenumbers_cm-1": "94 108 114 129 141 149 167 186 197 204 213 219 228 264 309", "to_the_nearest_spectators_Å": ["Cl2–Cl(l) 3.01", "Cl3–Cl(l) 3.08", "Cl5–Cl(l) 3.08"], "structure_Å": "Mo1 0.00 0.00 0.60; Cl2 1.05 2.27 1.53; Cl3 -2.20 1.40 1.03; Cl4 2.16 -0.65 1.45; Cl5 -1.34 -1.37 2.26; Mo(s) -0.62 -0.24 -1.79; Mo(s) 1.30 -2.09 -1.67; Mo(s) 2.35 0.25 -0.86; Mo(s) 0.39 2.17 -0.99; Mo(s) -2.52 -0.93 0.02; Mo(s) -0.71 -2.72 0.13; Mo(s) 1.07 4.49 -0.12; Mo(s) 3.24 2.60 -0.05; Mo(s) -2.61 1.54 -1.64; Mo(s) -4.75 0.91 -0.07; Cl(l) -0.66 4.73 1.69; Cl(l) -3.66 4.09 0.58; Cl(l) 0.89 -3.45 1.88"}}, "notes": ["In RPBE the reactant lies above the free molecule at this structure, so barriers and rates from that state mean little there."], "doubts": ["Some of these results are doubtful; see the notes after them."], "notes_on_the_results": {"doubts": ["In rev-vdW-DF2 2 of 6 starts of MoCl4* didn't stay as they were. The lowest of those became MoCl3* + Cl*, 0.35 eV below the given state, which may be short-lived.", "On PET-MAD 10 of 56 starts of MoCl4* broke up, so it may split where it reaches the slab, as most of those starts put it in a ready hole in the layer. Its state is only the lowest that stayed whole.", "In rev-vdW-DF2 1 of 5 starts of MoCl4* on the clean face didn't stay as they were. The lowest of those became MoCl2* + 2 Cl*, 1.58 eV below the given state, which may be short-lived.", "On PET-MAD 82 of 112 starts of MoCl4* on the clean face broke up, so it may split as it lands. Its state is only the lowest that stayed whole.", "On a rigid slab the saddle has no imaginary mode, so its lowest one is left out of the rates."]}, "run_times": ["a search for a fragment's layers with the learned potential PET-MAD (84 atoms): 1,745 s on 16 vCPUs (AMD EPYC).", "anneals by molecular dynamics, and relaxations with a learned potential, and not DFT (74 atoms): 164 s on one shared H100.", "relaxations with a learned potential, and not DFT (74 atoms): 1 s on one shared H100.", "rev-vdW-DF2 relaxation of a slab in our DFT code, 5 runs (74 atoms): 88 to 114 s each on 16 vCPUs (AMD EPYC).", "rev-vdW-DF2 single point on a slab in our DFT code, with a search for lower electronic states, 3 runs (74 to 79 atoms): 23 to 605 s each on 16 vCPUs (AMD EPYC, Intel Xeon).", "a search for a fragment's poses with the learned potential PET-MAD (71 atoms): 884 s on 16 vCPUs (AMD EPYC).", "a search for a step's saddles with the learned potential PET-MAD, 2 runs (71 to 79 atoms): 870 to 1,117 s each on 16 vCPUs (AMD EPYC, Intel Xeon).", "a search for a fragment's poses among spectators with the learned potential PET-MAD (79 atoms): 511 s on 16 vCPUs (Intel Xeon).", "rev-vdW-DF2 search for a saddle and its ends in our DFT code, with the learned potential PET-MAD choosing the steps (79 atoms): 2,429 s on 16 vCPUs (AMD EPYC).", "r²SCAN+rVV10 single point on a slab in our DFT code, with a search for lower electronic states, 2 runs (74 to 79 atoms): 201 to 257 s each on 16 vCPUs (AMD EPYC, Intel Xeon).", "optB88-vdW single point on a slab in our DFT code, with a search for lower electronic states, 2 runs (74 to 79 atoms): 78 to 183 s each on 16 vCPUs (AMD EPYC, Intel Xeon).", "RPBE single point on a slab in our DFT code, with a search for lower electronic states, 2 runs (74 to 79 atoms): 48 to 65 s each on 16 vCPUs (AMD EPYC).", "rev-vdW-DF2 force constants of an adsorbate by finite differences in our DFT code (79 atoms): 409 s on 16 vCPUs (AMD EPYC)."]}